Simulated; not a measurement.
{"film": "RuAl", "face": "RuAl(110)", "precursor": "RuCl4", "co_reactants": ["AlH(CH3)2"], "about": "A calculated cycle of thermal atomic layer deposition (ALD), in growth on one face of the film itself, so it says nothing of nucleation on another material. Its values are calculated, and use a measurement only where they say so. The precursor and the process may never have been tried, and volatility wasn't calculated. * marks an adsorbed species, (g) a gas and (s) a solid. Formulas show which atoms are joined, and no multiple bonds.", "caveat": "In rev-vdW-DF2's tests of this slab with Cl, CO and an adatom, a finer k-mesh than the energies' moved an energy of adsorption by up to 0.007 eV (0.4%), a wider cell (where the site was the same) by 0.01 eV (0.6%), and more held layers by 0.05 eV (2.7%), where the percentages are of those energies' mean size. The clean slab has no moment in rev-vdW-DF2, but r²SCAN+rVV10 has a magnetic state that is 1 meV an atom lower, which isn't used.", "series": ["Thermal ALD on RuAl(110) with AlH(CH3)2, in which the metal's precursor changes", "Thermal ALD on RuAl(110) from RuCl4, in which the co-reactant changes", "Thermal ALD from RuCl4 and AlH(CH3)2, in which the film or its face changes"], "conditions": "RuCl4 at 10 Pa for 2 s, then AlH(CH3)2 at 100 Pa for 10 s, each followed by 5 s in vacuum. Single RuCl4 units are in equilibrium with larger molecules, which are taken to land as such units with no barrier. Single AlH(CH3)2 units are in equilibrium with larger molecules, which are taken to land as such units with no barrier.", "method": {"slab": "The slab was cut from the crystal at rev-vdW-DF2's lattice (a = 2.993 Å), and is 6.3 Å thick, with its lowest 50% of atoms held and Al and Ru outermost. In rev-vdW-DF2 its surface energy is 42% above that of the lowest face that was tried, (100), at chemical potentials midway between those of the film's equilibria with its two neighbouring solids.", "dft": "Plane-wave PAW DFT in our DFT code. Each adsorbed fragment and each step was calculated alone on a slab about 11 to 14 Å wide. Learned potentials proposed poses and paths, and rev-vdW-DF2 gave the structures and the adsorbates' harmonic vibrations. r²SCAN+rVV10, optB88-vdW and RPBE are single points on those. optB88-vdW is close kin to rev-vdW-DF2, so their agreement shows little. RPBE has no dispersion, and can leave a molecule unbound on those structures, which acts as a false barrier to its landing, so its kinetics means little for bulky precursors. r²SCAN+rVV10 would make this slab a magnet, so for states with a moment it ran without spin, and rev-vdW-DF2's change with spin was added. ", "network": "The steps were listed by rule: the loss of each ligand, the scissions of small fragments, chosen transfers of H and of ligands, and the ways to volatile products. A step outside that list may be faster. A metal complex or silane that any of our cycles doses is taken only in the pose in which it lands, even where a step makes it on the face. Some have a form that is lower by 0.2 to about 2 eV, so such a step can be far too slow. No step here joins C* to C2*, which can matter. The co-reactant by itself runs on all this cycle's steps, which depend on the precursor's ligands, so its own deposit, and whether growth counts as self-limited, can differ greatly between cycles on one face.", "rates": "Harmonic transition-state theory, on the adsorbates' own modes less a saddle's lowest, with those under 50 cm⁻¹ raised to that, and ideal gases with their full entropy. There's no tunnelling, and equivalent paths count once. Diffusion and a molecule's landing in its adsorbed state are assumed to have no barrier. An atom joins or leaves a solid, with no barrier, as a bare adatom. On a flat face a lone one usually lies well above the solid, so the last ligand may leave more easily at a real step or island. A metal atom can also do so with one of the face's O, as at a kink, and in a further run with one halogen. Either can give etching, which may or may not be real. Where DFT's layers of a compound film's own elements, or of Al or Zn, gather into islands, atoms also pass straight between those and the solids, which can speed etching as well as growth, though a step's values are a lone adatom's. Other atoms first have to leave theirs.", "simulation": "Our own mean-field rate equations, with 15 sites a nm² and nothing fitted to measurements, ran from the clean face for up to 100 cycles. Residues can go on building up for thousands, so even a growth that isn't marked as still changing may later fall, or stop. By-products never return, one with a metal, Si or B but no C or H leaves no faster than its vapour pressure in that functional allows (where it isn't also a reactant, and the calculated solids and 100 Pa of O2 can make it up; RPBE's is often many powers of ten above the others', and can give false etching), and the face keeps its structure. In a cycle, residues stay on top and block the face, and a solid that their chemical potentials favour is only noted. The precursor was also run by itself, on the steps that all its cycles on this face share, and once more with its metal's carbides, nitrides, oxides and phosphides free to grow and one atomic layer of the film within reach. Any carbon of its own can also become graphite, with no barrier, in a third such run, and in no other. In those three its own O, and its N except on a nitride, are crowded as its other fragments are. No other solid has a surface of its own, so the model can miss the growth of an oxide that ends a real window. The cycles ended sooner only where they repeated exactly, or were very slow to integrate. Any others are marked as still changing if their deposit varied by over 5% plus 0.005 atoms a nm² in the last 30, unless they swing. A swing's mean can depend on the time steps. The metal and each calculated compound of the film's two elements can grow, with no barrier to nucleation or to mixing, though a bare metal atom reaches a compound only through its pure solid, and one atomic layer of the earlier film can react in each cycle, or in the whole of a reactant's run by itself. Many windows rest on that depth. Bare foreign adatoms that are under 1e-20 a site name no solid, unless the face also holds islands of them, or bare carbon chains. A gas whose solids weren't calculated is assumed to have another halide's vapour pressure: RuCl3 takes RuI3's. In rev-vdW-DF2 at 300 °C, 37 pairs of one metal's like chlorides, bromides and iodides, of which at least one was under 100 Pa, differed by a mean 0.8 powers of ten (6% of the free energy of vaporisation), and Mo's and Rh's fluorides by up to 4.", "crowding": "A fragment's binding weakens as in DFT's layers of it, or of one with the same two or more atoms other than H, and steeply beyond the densest, which a small cell can make too sharp for a large ligand. Any other, and NH3, is raised by the layer's spreading pressure times its van der Waals footprint, and if it's volatile by at most its binding. Any attraction in DFT's layers is left out, unless single atoms gather into islands. A gas with a calculated vapour pressure counts as volatile above 1e-4 Pa, a sharp switch that can itself start or stop the growth. Only this cycle's own layers lend their curves, so another cycle on this face may crowd the same fragment differently. A molecule that may lie on top of the layer takes almost no room, so one that evaporates slowly can pile up past a layer. A metal complex's saddle is raised as its reactants are, and any other by the mean of its two sides. There are no hydrogen bonds between unlike species, so NH3 and H2O are hindered too much. In 5678 of our rev-vdW-DF2 calculations of a fragment or a saddle in a layer of another, made after this rule was chosen, the mean rise was 0.52 eV, and 0.80 eV by this rule, whose mean error was 0.50 eV (77% of the rises' mean size). 40% of those layers were of O, CO, Cl or F, and 75% on pure metals. A full layer can jam, since a step's products need their whole size in it, which can give a false lack of growth. Growth can be very sensitive to those sizes: making one residue 7% smaller cut one cycle's a hundredfold, and giving fragments that differ only in H their own sizes, in place of one, moved some onsets by over 200 K, in several functionals alike. The model also assumes that H crowds only H, that bare metal atoms crowd only each other, that a co-reactant's own O, N, halogen, Si, B, Al or Zn species crowd only each other (but for O beside a halide or oxide precursor), and that all the rest crowd each other. In DFT's layers those groups do crowd each other. The assumption stands in for a real layer's defects and for reactions on top of it, so the groups' amounts can add up to more than a real face holds. One further run has a single group."}, "checks_against_measurements": ["This model missed our pass mark against published processes (70% of each outcome right, and temperatures within 50 K, better than guessing their median and 75% in order). So did an earlier version, whose cases guided its changes. It ran at its own doses, on flat faces, and is fitted to no case, but wasn't built blind to any. Growth counted, self-limited or not, at any temperature that the paper tried, unless one foreign solid stayed favoured. The figures are rev-vdW-DF2's. Its new cases are too few for a pass. Of 6 processes that grew the metal, it grew it in 3, but all of those are just old cases with one more dose. In 6 that grew an oxide or a nitride, it grew no metal, but nothing else either. For 7 precursors, its temperatures of decomposition were a mean 219 K from the published ones (42% of the absolute temperature; +162 K with its sign), or 120 K (23%; +40 K) if their carbon can become graphite, against 85 K for guessing their median. Many of the published ones are only upper bounds, and one is disputed. On the old cases, which are no test of the changes, it grew the metal in 19 of the 24 that did (RPBE in 4, and rev-vdW-DF2 in 2 if every adsorbate crowds every other), and wrongly in 3 of the 11 that didn't. It was off by 78 K (16%; +58 K) in 18 lowest reported temperatures of growth, against 47 K for guessing, and by 267 K (50%; +255 K) in 8 of decomposition, or 126 K (24%; +37 K) with graphite, against 86 K. Temperatures outside 50 to 650 °C count as those ends, and without graphite 9 of the 15 precursors didn't decompose below 650 °C. Most of the processes that grew the metal burn the ligands of Ru, Rh or Ir, and none confirms the model's growth from a chloride, or of a silicide or an aluminide.", "The model also missed our pass mark on published processes for Co, Cu, Ni, Pt, W and four nitrides, with no silicide or aluminide among them. They were listed beforehand, but the model was then changed after runs on closely related cycles, and a few weren't calculated. In rev-vdW-DF2 it grew the metal in 13 of 15 that did (7 if every adsorbate crowds every other, and 4 in RPBE), though two of those were only a Cu precursor's own decomposition. The count stayed at 13 until more of nitrogen's steps were added, which made it 14, but that came after these results had been seen, so the gain is no test. It grew the metal in just 2 of 12 more that had been set aside as poorer tests. It grew a conducting nitride in 2 of 10 that did, and only from 450 °C. Of 28 that gave an oxide, another nitride or nothing, it wrongly grew the conductor in 11 (4 with that crowding), and nothing in 14. With O₂ or O₃ as the only co-reactant, all 12 processes of Co, Cu, Ni and W really gave oxides, but it gave the metal in 7. It was off by a mean 122 K (23% of the absolute temperature; +89 K with its sign) in 11 lowest reported temperatures of growth, most of all on the nitrides, against 79 K for guessing their median. In 11 temperatures of decomposition, many only bounds and none on Cu or Ni, it was off by 264 K (51%; +264 K), or 135 K (26%; +84 K) with graphite, against 66 K. Those figures count as 650 °C the 2 that didn't grow below that, and the 7 that didn't decompose (1 with graphite).", "Against the tabulated enthalpies of 26 whole reactions of 12 precursors (halides, carbonyls and RuO₄), for each molecule of precursor, the mean absolute error was 1.57 eV (47% of the mean size) in rev-vdW-DF2, 1.59 (47%) in r²SCAN+rVV10, 1.94 (57%) in optB88-vdW and 1.76 (52%) in RPBE. Every one was too far uphill in every method, so the methods' spread doesn't show this error. VASP repeated three of them in all but RPBE, and was a further 0.05 to 0.36 eV uphill (2% to 13% of the error). In rev-vdW-DF2, 93 differences between them of over 0.3 eV (5.1 on average) were 15% off, and 95% had the right sign. So rev-vdW-DF2 missed our pass mark (0.5 eV and 15%). For 3 that burn two precursors' ligands, the mean absolute error was 5.53 eV (8.9% of the mean size) in rev-vdW-DF2, 4.46 (7.1%) in r²SCAN+rVV10, 5.67 (9.1%) in optB88-vdW and 4.88 (7.8%) in RPBE. So rev-vdW-DF2 missed our pass mark (the same).", "Against 15 barriers of small molecules on Ru, Rh, Ir and NiAl, derived from measurements (three are those of functionals that match molecular beams, one of them RPBE), the mean absolute error was 0.41 eV (46% of the mean size) in rev-vdW-DF2, 0.50 (55%) in r²SCAN+rVV10, 0.35 (39%) in optB88-vdW and 0.16 (18%) in RPBE. On average rev-vdW-DF2 put the 7 from the gas 0.56 eV (77%) too low, the 5 splittings on the surface 0.29 eV (31%) too low and the 3 recombinations 0.28 eV (22%) too high. In rev-vdW-DF2, 29 differences between them of over 0.2 eV (0.87 on average) were 58% off, and 86% had the right sign. So rev-vdW-DF2 missed our pass mark (0.2 eV and 25%, with differences under 50% off and 85% right in sign). RPBE met it. Trends between faces are barely tested. No measured case had a halogen, a precursor or a large ligand, or was on Mo or a silicide.", "Against 9 binding energies of H, O and small molecules on Ru, Rh and Ir, derived from measurements, the mean absolute error was 0.33 eV (29% of the mean size) in rev-vdW-DF2, 0.49 (43%) in r²SCAN+rVV10, 0.33 (29%) in optB88-vdW and 0.29 (25%) in RPBE. In rev-vdW-DF2, all of them were too strong. RPBE's error is mostly that of NH₃ and two alkanes, which it binds too weakly or not at all. In rev-vdW-DF2, 7 differences between them of over 0.2 eV (0.61 on average) were 25% off, and 100% had the right sign. So rev-vdW-DF2 missed our pass mark (0.2 eV and 25%, with differences under 50% off and 85% right in sign). Trends between faces are barely tested. No measured case had a halogen, a precursor or a large ligand, or was on Mo or a compound."], "this_network": {"fragments": 49, "steps": {"with a saddle": 69, "with no saddle on their lowest proposed path": 3, "with an estimated top": 8, "dropped, since a fragment of theirs falls apart by itself": 1}, "layers": 11}, "how_steps_are_given": "Each functional's list is the reaction energy and the barrier (electronic, in eV), and log10 of the rate constant per second at 200, 300 and 400 °C. All are for the bare face, and count from reactants that lie apart, so crowding changes them. A rate is the constant times each reactant's coverage, and a landing's is for one site at its dose's pressure. The bonds and the prefactor are rev-vdW-DF2's, and the prefactor goes with the electronic barrier at 300 °C. The lists of fastest steps rank only scissions, chosen transfers and desorption, and not additions or most other reverse steps, which may be faster.", "cycle": {"simulation": "rev-vdW-DF2's at 100 °C", "outcome": "self-limited growth, off the film's composition", "its last cycle's balance for each Ru atom, to two figures, without traces but with side reactions, which an endless supply of gas can make huge": "0.54 [RuCl4]2(g) + 0.19 [AlH(CH3)2]2(g) + 1.9 AlH(CH3)2(g) → 0.21 RuAl(s) + 0.79 Ru(s) + 0.079 RuCl4(g) + 0.26 Al(CH3)Cl2(g) + 0.84 AlH(CH3)Cl(g) + 0.81 AlCl3(g) + 0.099 AlHCl2(g) + 0.82 C2H2(g) + 1.5 H2(g) + 1.7 CH4(g)", "doubt": "For its gases to leave at 100 °C, the model's crowding has to weaken their binding: AlH(CH3)Cl's by at least 1.5 eV and C2H2's by at least 1.8 eV. On a real face they may stay, or react in another way.", "route": "One closed route along that cycle's net flows, for one unit of Ru. Others run beside it, so its net reaction needn't be the balance.", "net": {"reaction": "1/2 [RuCl4]2(g) + 5/2 AlH(CH3)2(g) → Ru(s) + 7/4 AlH(CH3)Cl(g) + 3/4 AlCl3(g) + 5/12 C2H2(g) + 29/12 CH4(g)", "electronic energy, and free energy at 200, 300 and 400 °C with each gas at 1 bar, in eV": {"rev-vdW-DF2": [-6.27, -7.38, -7.62, -7.84], "r²SCAN+rVV10": [-6.3, -7.41, -7.65, -7.88], "optB88-vdW": [-6.14, -7.25, -7.49, -7.71], "RPBE": [-6.39, -7.5, -7.74, -7.97]}, "agreement": "The functionals agree on the sign at 300 °C, where they differ by up to 0.25 eV, or 3% of its mean size.", "by_other_methods": {"about": "Enthalpy at 298 K, partly from measurement. The gases and the solid's free atoms are in each method, in Gaussians, with rev-vdW-DF2's vibrations. The atoms condense by their elements' measured enthalpies of sublimation (CRC Handbook, 2000), and a compound forms from its elements in rev-vdW-DF2. It has no spin–orbit coupling, whose lowering of a heavy atom would put deposition further downhill. No rate or simulation uses it. Against the tabulated enthalpies of 12 reductions of gaseous halides and oxides by H₂, the mean absolute error was 0.46 eV (20% of the mean size) in ωB97M-V, 0.55 (23%) in ωB97M(2) and 0.35 (15%) in CCSD(T). So ωB97M-V missed our pass mark (0.5 eV and 15%). On the 26 reactions by which the slabs' methods were checked, the mean absolute error was 0.72 eV (21% of the mean size) in ωB97M-V, 0.85 (25%) in ωB97M(2) and 0.32 (9.4%) in CCSD(T). On the 3 that burn ligands, the mean absolute error was 1.68 eV (2.7% of the mean size) in ωB97M-V, 1.68 (2.7%) in ωB97M(2) and 0.32 (2.1%) in CCSD(T) (on the 1 that gave a value). No scored case had Rh or Ir.", "enthalpy_at_25_°C_eV": {"ωB97M-V": -7.41, "ωB97M(2)": -6.99}}}, "doses": [{"dose": "RuCl4", "sum": "1/2 RuAl(s) + 1/2 [RuCl4]2(g) + 1/4 AlHCl* → Ru(s) + 1/2 RuCl4* + 3/4 AlCl3(g) + 1/4 H*", "steps": [{"step": "[RuCl4]2(g) → 2 RuCl4*", "times": "1/2", "rev-vdW-DF2": [-10.72, 0.0, 2.1, 0.2, -1.2], "r²SCAN+rVV10": [-11.34, 0.0, 3.4, 1.9, 0.3], "optB88-vdW": [-10.6, 0.0, 2.2, 0.3, -1.1], "RPBE": [-7.82, 0.0, -6.8, -7.2, -7.4]}, {"step": "RuAl(s) → Ru(s) + Al*", "times": "1/2", "reaction_energy_eV": {"rev-vdW-DF2": 0.38, "r²SCAN+rVV10": 0.54, "optB88-vdW": 0.37, "RPBE": 0.63}}, {"step": "RuCl4* + Al* → RuCl3* + AlCl*", "times": "1/2", "rev-vdW-DF2": [-0.03, 0.63, 7.2, 8.3, 9.1], "r²SCAN+rVV10": [-0.06, 0.66, 6.9, 8.1, 8.9], "optB88-vdW": [0.0, 0.68, 6.7, 7.9, 8.8], "RPBE": [-0.3, 0.8, 5.3, 6.8, 7.8], "bonds_at_the_saddle": "Ru–Cl 2.66 Å, Cl–Al 2.54 Å", "log10_prefactor": 13.8}, {"step": "RuCl3* → RuCl2* + Cl*", "times": "1/2", "rev-vdW-DF2": [-0.45, 0.12, 11.4, 11.6, 11.7], "r²SCAN+rVV10": [-0.44, 0.17, 10.9, 11.2, 11.4], "optB88-vdW": [-0.47, 0.1, 11.6, 11.8, 11.9], "RPBE": [-0.59, 0.05, 12.2, 12.3, 12.3], "bonds_at_the_saddle": "Ru–Cl 3.06 Å", "log10_prefactor": 12.7}, {"step": "RuCl2* → RuCl* + Cl*", "times": "1/2", "rev-vdW-DF2": [-0.27, 0.41, 8.0, 8.8, 9.3], "r²SCAN+rVV10": [-0.23, 0.38, 8.4, 9.1, 9.6], "optB88-vdW": [-0.25, 0.41, 8.1, 8.8, 9.4], "RPBE": [-0.36, 0.39, 8.3, 9.0, 9.5], "bonds_at_the_saddle": "Ru–Cl 3.33 Å", "log10_prefactor": 12.4}, {"step": "RuCl* → Ru* + Cl*", "times": "1/2", "rev-vdW-DF2": [0.26, 0.54, 6.6, 7.6, 8.3], "r²SCAN+rVV10": [0.22, 0.55, 6.5, 7.6, 8.3], "optB88-vdW": [0.29, 0.55, 6.6, 7.6, 8.3], "RPBE": [0.52, 0.76, 4.3, 5.7, 6.7], "bonds_at_the_saddle": "Ru–Cl 2.88 Å", "log10_prefactor": 12.4}, {"step": "Ru* → Ru(s)", "times": "1/2", "reaction_energy_eV": {"rev-vdW-DF2": -1.53, "r²SCAN+rVV10": -1.58, "optB88-vdW": -1.46, "RPBE": -1.42}}, {"step": "AlHCl* + Cl* → AlHCl2*", "times": "3/4", "rev-vdW-DF2": [0.18, 0.32, 9.4, 10.0, 10.4], "r²SCAN+rVV10": [0.2, 0.34, 9.1, 9.7, 10.2], "optB88-vdW": [0.12, 0.29, 9.7, 10.2, 10.6], "RPBE": [0.09, 0.27, 9.9, 10.4, 10.7], "bonds_at_the_saddle": "Al–Cl 2.64 Å", "log10_prefactor": 12.7}, {"step": "AlHCl2* → AlCl2* + H*", "times": "3/4", "rev-vdW-DF2": [0.06, 0.06, 12.6, 12.7, 12.9], "r²SCAN+rVV10": [0.05, 0.05, 12.7, 12.8, 12.9], "optB88-vdW": [0.08, 0.08, 12.3, 12.5, 12.7], "RPBE": [0.07, 0.07, 12.5, 12.7, 12.8], "bonds_at_the_saddle": "Al–H 2.28 Å", "log10_prefactor": 13.3}, {"step": "AlCl2* + Cl* → AlCl3*, with no saddle by assumption", "times": "3/4", "note": "Many starts of AlCl3* fell apart as they relaxed on the learned potential PET-MAD, so the simulation lets it split and rejoin with no saddle, beside any path that has one. DFT didn't test that.", "reaction_energy_eV": {"rev-vdW-DF2": 0.0, "r²SCAN+rVV10": -0.04, "optB88-vdW": -0.06, "RPBE": -0.02}}, {"step": "AlCl3* → AlCl3(g)", "times": "3/4", "rev-vdW-DF2": [2.3, 2.3, -7.3, -3.2, -0.4], "r²SCAN+rVV10": [2.6, 2.6, -10.5, -5.9, -2.7], "optB88-vdW": [2.28, 2.28, -7.1, -3.1, -0.3], "RPBE": [1.22, 1.22, 4.2, 6.3, 7.7], "log10_prefactor": 17.0}, {"step": "AlCl* + H* → AlHCl*", "times": "1/2", "rev-vdW-DF2": [-0.06, 0.0, 13.0, 13.1, 13.1], "r²SCAN+rVV10": [-0.06, 0.0, 13.0, 13.1, 13.1], "optB88-vdW": [-0.08, 0.0, 13.0, 13.1, 13.1], "RPBE": [-0.09, 0.0, 13.0, 13.1, 13.1], "bonds_at_the_saddle": "Al–H 2.45 Å", "log10_prefactor": 13.1}]}, {"dose": "AlH(CH3)2", "sum": "1/2 RuCl4* + 5/2 AlH(CH3)2(g) + 1/4 H* → 1/2 RuAl(s) + 7/4 AlH(CH3)Cl(g) + 1/4 AlHCl* + 5/12 C2H2(g) + 29/12 CH4(g)", "steps": [{"step": "RuCl4* → RuCl3* + Cl*", "times": "1/2", "rev-vdW-DF2": [0.3, 0.51, 7.7, 8.6, 9.2], "r²SCAN+rVV10": [0.3, 0.47, 8.0, 8.9, 9.5], "optB88-vdW": [0.38, 0.5, 7.7, 8.6, 9.3], "RPBE": [0.44, 0.5, 7.8, 8.7, 9.3], "bonds_at_the_saddle": "Ru–Cl 3.01 Å", "log10_prefactor": 13.0}, {"step": "AlH(CH3)2(g) → AlH(CH3)2*", "times": "5/2", "rev-vdW-DF2": [-2.81, 0.0, 3.7, 4.8, 4.9], "r²SCAN+rVV10": [-3.19, 0.0, 2.7, 4.1, 4.8], "optB88-vdW": [-2.68, 0.0, 3.6, 4.7, 4.9], "RPBE": [-1.97, 0.0, 4.6, 5.0, 4.9]}, {"step": "AlH(CH3)2* → AlH(CH3)* + CH3*", "times": "5/2", "rev-vdW-DF2": [-0.41, 0.06, 12.1, 12.2, 12.3], "r²SCAN+rVV10": [-0.47, 0.07, 12.0, 12.1, 12.2], "optB88-vdW": [-0.32, 0.07, 12.0, 12.1, 12.2], "RPBE": [-0.29, 0.07, 12.0, 12.1, 12.2], "bonds_at_the_saddle": "Al–C 2.26 Å", "log10_prefactor": 12.8}, {"step": "RuCl3* → RuCl2* + Cl*", "times": "1/2", "values": "as above"}, {"step": "AlH(CH3)* → Al(CH3)* + H*", "times": "1/2", "rev-vdW-DF2": [0.09, 0.09, 12.1, 12.3, 12.5], "r²SCAN+rVV10": [0.07, 0.07, 12.3, 12.5, 12.6], "optB88-vdW": [0.11, 0.11, 11.9, 12.2, 12.4], "RPBE": [0.11, 0.11, 11.9, 12.1, 12.3], "bonds_at_the_saddle": "Al–H 2.50 Å", "log10_prefactor": 13.1}, {"step": "RuCl2* → RuCl* + Cl*", "times": "1/2", "values": "as above"}, {"step": "Al(CH3)* → Al* + CH3*", "times": "1/2", "rev-vdW-DF2": [0.32, 0.88, 2.7, 4.2, 5.3], "r²SCAN+rVV10": [0.33, 0.97, 1.7, 3.4, 4.7], "optB88-vdW": [0.43, 0.94, 2.0, 3.7, 4.9], "RPBE": [0.76, 1.21, -0.9, 1.3, 2.9], "bonds_at_the_saddle": "Al–C 2.45 Å", "log10_prefactor": 12.0}, {"step": "RuCl* → Ru* + Cl*", "times": "1/2", "values": "as above"}, {"step": "AlH(CH3)* + Cl* → AlH(CH3)Cl*", "times": "2", "rev-vdW-DF2": [0.16, 9.9, 10.4, 10.7], "r²SCAN+rVV10": [0.2, 0.28, 9.5, 10.1, 10.4], "optB88-vdW": [0.1, 0.21, 10.3, 10.7, 10.9], "RPBE": [0.07, 0.2, 10.4, 10.8, 11.0], "bonds_at_the_saddle": "Al–Cl 2.64 Å", "log10_prefactor": 12.5}, {"step": "AlH(CH3)Cl* → AlHCl* + CH3*", "times": "1/4", "note": "Its top isn't a converged saddle, but is held where a learned potential's was.", "rev-vdW-DF2": [-0.14, 9.3, 9.8, 10.1], "r²SCAN+rVV10": [-0.23, 0.2, 9.8, 10.2, 10.4], "optB88-vdW": [-0.03, 0.28, 8.9, 9.5, 9.8], "RPBE": [-0.02, 0.25, 9.3, 9.7, 10.1], "log10_prefactor": 11.9}, {"step": "AlH(CH3)Cl* → AlH(CH3)Cl(g)", "times": "7/4", "rev-vdW-DF2": [2.92, 2.92, -13.2, -7.9, -4.3], "r²SCAN+rVV10": [3.28, 3.28, -17.1, -11.1, -7.0], "optB88-vdW": [2.82, 2.82, -12.2, -7.1, -3.6], "RPBE": [2.11, 2.11, -4.6, -0.9, 1.7], "log10_prefactor": 17.7}, {"step": "CH3* → CH2* + H*", "times": "5/6", "rev-vdW-DF2": [-0.27, 0.3, 10.8, 11.2, 11.5], "r²SCAN+rVV10": [-0.37, 0.31, 10.6, 11.1, 11.4], "optB88-vdW": [0.33, 10.4, 10.9, 11.2], "RPBE": [0.32, 10.6, 11.1, 11.4], "bonds_at_the_saddle": "C–H 1.59 Å", "log10_prefactor": 13.8}, {"step": "CH2* → CH* + H*", "times": "5/6", "rev-vdW-DF2": [-0.67, 0.2, 11.9, 12.1, 12.3], "r²SCAN+rVV10": [-0.82, 0.18, 12.1, 12.3, 12.4], "optB88-vdW": [-0.6, 0.26, 11.2, 11.5, 11.8], "RPBE": [-0.61, 11.5, 11.7, 12.0], "bonds_at_the_saddle": "C–H 1.40 Å", "log10_prefactor": 13.9}, {"step": "CH3* + H* → CH4*", "times": "29/12", "rev-vdW-DF2": [0.2, 0.79, 5.4, 7.0, 8.2], "r²SCAN+rVV10": [0.37, 0.97, 3.5, 5.5, 6.8], "optB88-vdW": [0.04, 0.73, 6.1, 7.6, 8.7], "RPBE": [-0.13, 0.62, 7.3, 8.6, 9.5], "bonds_at_the_saddle": "C–H 1.55 Å", "log10_prefactor": 14.0}, {"step": "CH4* → CH4(g)", "times": "29/12", "rev-vdW-DF2": [0.2, 0.2, 11.3, 11.5, 11.6], "r²SCAN+rVV10": [0.25, 0.25, 10.7, 11.0, 11.2], "optB88-vdW": [0.22, 0.22, 11.0, 11.3, 11.4], "RPBE": [-0.13, 0.0, 13.0, 13.1, 13.1], "log10_prefactor": 13.2}, {"step": "2 CH* → C2H2*", "times": "5/12", "rev-vdW-DF2": [0.08, 1.38, -2.6, 0.0, 1.8], "r²SCAN+rVV10": [0.22, 1.51, -4.0, -1.2, 0.8], "optB88-vdW": [0.03, 1.34, -2.1, 0.4, 2.2], "RPBE": [0.1, 1.41, -2.9, -0.3, 1.6], "bonds_at_the_saddle": "C–C 2.08 Å", "log10_prefactor": 12.1}, {"step": "C2H2* → C2H2(g)", "times": "5/12", "rev-vdW-DF2": [3.19, 3.19, -16.3, -10.5, -6.4], "r²SCAN+rVV10": [3.51, 3.51, -19.8, -13.3, -8.8], "optB88-vdW": [3.03, 3.03, -14.6, -9.1, -5.2], "RPBE": [2.44, 2.44, -8.3, -3.9, -0.8], "log10_prefactor": 17.6}, {"step": "Ru* → Ru(s)", "times": "1/2", "values": "as above"}, {"step": "Ru(s) + Al* → RuAl(s)", "times": "1/2", "reaction_energy_eV": {"rev-vdW-DF2": -0.38, "r²SCAN+rVV10": -0.54, "optB88-vdW": -0.37, "RPBE": -0.63}}]}]}, "competing_reactions": {"fastest_steps_of_each_reactant_and_ligand": {"RuCl4*": [{"step": "RuCl4* → RuCl3* + Cl*", "values": "as above"}, {"step": "RuCl4* + Al* → RuCl3* + AlCl*", "values": "as above"}, {"step": "RuCl4* + Al(CH3)2* → Al(CH3)2Cl* + RuCl3*", "rev-vdW-DF2": [0.39, 0.56, 6.6, 7.7, 8.4], "r²SCAN+rVV10": [0.4, 0.54, 6.9, 7.9, 8.6], "optB88-vdW": [0.4, 0.56, 6.6, 7.7, 8.4], "RPBE": [0.45, 0.85, 3.5, 5.1, 6.2], "bonds_at_the_saddle": "Ru–Cl 2.81 Å, Al–Cl 2.48 Å", "log10_prefactor": 12.6}, {"step": "RuCl4* → RuCl4(g)", "rev-vdW-DF2": [5.91, 5.91, -43.6, -32.8, -25.3], "r²SCAN+rVV10": [6.32, 6.32, -48.0, -36.4, -28.3], "optB88-vdW": [5.86, 5.86, -43.0, -32.4, -24.9], "RPBE": [4.04, 4.04, -23.7, -16.4, -11.3], "log10_prefactor": 19.1}], "AlH(CH3)2*": [{"step": "AlH(CH3)2* → Al(CH3)2* + H*", "rev-vdW-DF2": [-0.1, 0.3, 11.8, 12.3, 12.6], "r²SCAN+rVV10": [-0.13, 0.41, 10.6, 11.3, 11.8], "optB88-vdW": [-0.07, 12.3, 12.7, 13.0], "RPBE": [-0.05, 0.23, 12.5, 12.9, 13.1], "bonds_at_the_saddle": "Al–H 2.46 Å", "log10_prefactor": 14.9}, {"step": "AlH(CH3)2* → AlH(CH3)* + CH3*", "values": "as above"}, {"step": "RuCl4* + AlH(CH3)2* → AlH(CH3)2Cl* + RuCl3*", "rev-vdW-DF2": [0.82, 0.87, 3.5, 5.2, 6.3], "r²SCAN+rVV10": [0.82, 0.92, 3.0, 4.7, 5.9], "optB88-vdW": [0.87, 0.87, 3.6, 5.2, 6.3], "RPBE": [1.02, 1.3, -1.0, 1.4, 3.1], "bonds_at_the_saddle": "Ru–Cl 3.57 Å, Al–Cl 3.00 Å", "log10_prefactor": 12.8}, {"step": "AlH(CH3)2* → AlH(CH3)2(g)", "rev-vdW-DF2": [2.81, 2.81, -11.5, -6.5, -3.0], "r²SCAN+rVV10": [3.19, 3.19, -15.6, -9.9, -5.8], "optB88-vdW": [2.68, 2.68, -10.1, -5.4, -2.0], "RPBE": [1.97, 1.97, -2.6, 0.9, 3.3], "log10_prefactor": 18.2}], "CH3*": [{"step": "CH3* → CH2* + H*", "values": "as above"}, {"step": "CH3* → CH3(g)", "rev-vdW-DF2": [2.2, 2.2, -6.2, -2.2, 0.5], "r²SCAN+rVV10": [2.17, 2.17, -5.8, -1.9, 0.8], "optB88-vdW": [2.08, 2.08, -4.8, -1.1, 1.5], "RPBE": [1.58, 1.58, 0.4, 3.2, 5.2], "log10_prefactor": 17.1}]}, "the_precursor_alone": {"about": "One dose and purge of the precursor on the clean face at 400 °C, in rev-vdW-DF2's simulation.", "gases_given_off_less_taken_up_per_nm2": {"Cl2(g)": 24, "RuCl4(g)": -20, "AlCl3(g)": 7.5, "RuCl3(g)": 0.031}, "left_on_each_nm2": {"Cl*": 8.1}, "doubt": "For its gases to leave at 400 °C, the model's crowding has to weaken their binding: Cl2's by at least 2.3 eV. On a real face they may stay, or react in another way.", "one_of_its_routes": "RuCl4(g) → Ru(s) + 2 Cl2(g)", "steps": [{"step": "RuCl4(g) → RuCl4*", "rev-vdW-DF2": [-5.91, 0.0, 3.7, 3.7, 3.6], "r²SCAN+rVV10": [-6.32, 0.0, 3.3, 3.7, 3.6], "optB88-vdW": [-5.86, 0.0, 3.7, 3.7, 3.6], "RPBE": [-4.04, 0.0, 3.7, 3.7, 3.6]}, {"step": "RuCl4* → RuCl3* + Cl*", "values": "as above"}, {"step": "RuCl3* → RuCl2* + Cl*", "values": "as above"}, {"step": "RuCl2* → RuCl* + Cl*", "values": "as above"}, {"step": "RuCl* → Ru* + Cl*", "values": "as above"}, {"step": "2 Cl* → Cl2(g)", "times": "2", "note": "No minimum was found for Cl2*, whose pieces stand for it.", "rev-vdW-DF2": [4.57, 4.57, -32.3, -24.0, -18.1], "r²SCAN+rVV10": [5.01, 5.01, -37.1, -27.9, -21.5], "optB88-vdW": [4.54, 4.54, -32.1, -23.8, -18.0], "RPBE": [3.67, 3.67, -22.8, -16.1, -11.4], "log10_prefactor": 16.2}, {"step": "Ru* → Ru(s)", "values": "as above"}]}, "by_thermodynamics": {"about": "Each reactant's most favourable overall reaction by itself or with the film, whatever its rate, among the calculated solids and this network's gases, by rev-vdW-DF2's free energy at 300 °C.", "RuCl4": {"reaction": "4/3 RuAl(s) + RuCl4(g) → 4/3 AlCl3(s) + 7/3 Ru(s)", "electronic energy, and free energy at 200, 300 and 400 °C with each gas at 1 bar, in eV": {"rev-vdW-DF2": [-5.93, -4.76, -4.53, -4.3], "r²SCAN+rVV10": [-6.05, -4.88, -4.65, -4.42], "optB88-vdW": [-6.16, -4.99, -4.76, -4.54], "RPBE": [-4.02, -2.85, -2.62, -2.4]}, "agreement": "The functionals agree on the sign at 300 °C, where they differ by up to 2.14 eV, or 52% of its mean size."}, "AlH(CH3)2": {"reaction": "2 RuAl(s) + AlH(CH3)2(g) → Ru2Al3(s) + 1/4 C(s) + 7/4 CH4(g)", "electronic energy, and free energy at 200, 300 and 400 °C with each gas at 1 bar, in eV": {"rev-vdW-DF2": [-2.38, -2.33, -2.35, -2.35], "r²SCAN+rVV10": [-2.65, -2.59, -2.61, -2.62], "optB88-vdW": [-2.22, -2.17, -2.18, -2.19], "RPBE": [-2.33, -2.28, -2.3, -2.3]}, "agreement": "The functionals agree on the sign at 300 °C, where they differ by up to 0.43 eV, or 18% of its mean size."}}, "decomposition_in_the_gas": {"method": "Single points in Gaussian bases in our DFT code, on PBE0-D3(BJ) structures, for the single steps that a search with the learned potential OrbMol-v2 found likeliest. Saddles have transition-state theory's rates, and bonds that break without one a ceiling, from rejoining at every collision. The rates are for 10 Pa of the vapour in 100 Pa of N2, and are forward ones alone, so less is lost where the products rejoin. Surfaces, chains and routes of several steps aren't counted, and can be far faster. Against 5 measured rates of silanes' and aluminium alkyls' eliminations at high pressure, the rates were off by a mean factor of 18.1 in ωB97M-V, 19.8 in PBE0-D3(BJ) and 86.0 in r²SCAN-D4. As free-energy barriers, in ωB97M-V, 8 differences between them of over 0.2 eV (0.68 on average) were 29% off, and 100% had the right sign. So ωB97M-V missed our pass mark (tenfold, with differences under 50% off and 85% right in sign). No transition metal's rate was checked, nor the slowing at low pressure. These rates aren't in the simulation.", "RuCl4": {"fastest_at_400_°C": "RuCl4 → RuCl3 + Cl", "doubts": ["Some of these results are doubtful; see the notes after them."], "log10 of a ceiling on the calculated channels' forward rate per second at 200, 300 and 400 °C": {"ωB97M-V": [-10.2, -6.2, -3.5], "PBE0-D3(BJ)": [-10.6, -6.5, -3.8], "r²SCAN-D4": [-12.3, -7.9, -4.9], "ωB97M(2)": [-12.5, -8.1, -5.0], "CCSD(T)": [-9.8, -5.9, -3.2]}, "notes_on_the_results": {"doubts": ["The fastest channel, RuCl4 → RuCl3 + Cl, needs a change of spin, so its real rate may be lower by many powers of ten."]}}, "AlH(CH3)2": {"fastest_at_400_°C": "AlH(CH3)2 → AlH(CH3) + CH3", "log10 of a ceiling on the calculated channels' forward rate per second at 200, 300 and 400 °C": {"ωB97M-V": [-20.9, -14.0, -9.5], "PBE0-D3(BJ)": [-19.9, -12.5, -7.8], "r²SCAN-D4": [-18.8, -11.5, -6.9], "ωB97M(2)": [-21.1, -13.9, -9.3], "CCSD(T)": [-20.2, -13.2, -8.7]}, "notes_on_the_results": {"doubts": ["The splitting of Al2H2(CH3)4 or Al3H3(CH3)6 isn't counted as decomposition. In ωB97M-V, under 0.1% of the formula units in 10 Pa are single AlH(CH3)2 at 100 °C, and 99.9% at 400 °C. The total lacks their reactions with each other, and the oligomers' own channels."]}}}}, "simulated_growth": {"about": "Simulated every 25 °C. Growth is the metal's atoms a nm² in the last cycle, and counts from 0.15. It's unlimited, as in chemical vapour deposition, if it's over 30 or if a dose of the precursor by itself still deposits over a quarter as much after 200 to 1,900 s of it, on the shared steps, which lack any traps or routes that this cycle's add. That deposit may then still be changing, by tenfold or more. What one reactant deposits otherwise is named at about that share, and etching is a net loss of the metal. Such rates assume an endless supply of gas. Self-limited growth needn't be saturated, since the cycle may clear the residues that stop a reactant by itself. A window is where growth is self-limited, the metal's share of the deposit is within 9 at.% of the film's, the precursor doesn't go on depositing with its residues, and no foreign solid is named. One is named only if it's favoured at the end of every dose (in unlimited growth, of the precursor's), among the elements and the incomplete set of compounds, nearly all binary, that were calculated. The face also has to hold over one atom a nm² of each of its foreign elements, even if only in whole ligands, so a solid may be favoured within a window too. Of several, the one that gains most for each of its atoms is named, though another may be more stable. Where the cycles swing, and no solid passes that test in all of them, one that passes it in over half of them is named. Wherever growth passed those tests as self-limited, up to five cycles were also run with the precursor's dose 100 times as long, and likewise with that of any co-reactant with Al or Zn. The precursor's part of a deposit is its metal, and that co-reactant's is all the rest. Unless that part was then under 4.5 atoms a nm², or under 7.5 times the usual growth, whole runs followed with the dose 10 and 100 times as long, and one that swings gives its mean. A rise from one length to the next is steep if each usual dose's length adds over 0.15 atoms a nm², and over a quarter of the usual growth. Growth doesn't count as self-limited where that part passes 45 atoms a nm² (80 for the precursor on a metal, with a co-reactant of Si or B, or with one of Al or Zn where the precursor alone deposits under 0.15) with or after a steep rise, even if it then levels off. Where the hundredfold dose gave under 45, but over 13.5 and over 22.5 times the usual growth, a dose 1,000 times as long was run too, which counts only if its own rise is steep. All those runs start from the clean face, which a longer dose can poison sooner, so a rise can be missed. The amounts are given up to 400 °C, and not for the further runs. All four functionals put every checked deposition from a halide, a carbonyl or RuO4 too far uphill, by about half of its enthalpy's mean size, so a lack of growth, or etching, may be false even where they agree.", "doubt": "Any metal from the precursor by itself grows at this compound face's rates, though it would soon cover the face, so such growth may be false. AlCl or RuCl3 (which is assumed to be as volatile as RuI3) leaves as fast as its vapour pressure in the model allows at 175 to 200 and 400 to 625 °C in rev-vdW-DF2; 300 to 600 °C in r²SCAN+rVV10; 175 to 225 and 425 to 650 °C in optB88-vdW. That rate is an upper bound, and the pressure can be several powers of ten off, so any etching, onset or end of growth there is unsure. Each functional takes free RuCl4 at its own lowest spin, with 0 unpaired electrons in rev-vdW-DF2, but 4 in r²SCAN+rVV10. On the face they all began from rev-vdW-DF2's spin, so one that favours another may bind it too weakly, by up to several tenths of an eV. At 150 and 200 °C in r²SCAN+rVV10; 75 °C in optB88-vdW the cycles don't settle, but swing, and their mean is given. Such swings need the model's uniform layer, and may not be real. In rev-vdW-DF2 at 125 to 400 °C a dose converts or removes nearly all of the main solid in the one layer within reach, so with a deeper reach it might go on.", "rev-vdW-DF2": {"outcomes": {"50 °C": "no growth of RuAl, with solid C favoured", "75 °C": "self-limited growth, off the film's composition, with solid C favoured", "100 °C": "self-limited growth, off the film's composition", "125 to 150 °C": "growth, off the film's composition; a dose converts or removes nearly all of the main solid within reach, so the amounts may depend on that assumed depth; the co-reactant by itself, from the clean face, goes on depositing its own metal", "175 °C": "the cycles deposit an excess of the co-reactant's metal, off the film's composition; a dose converts or removes nearly all of the main solid within reach, so the amounts may depend on that assumed depth; the co-reactant by itself, from the clean face, goes on depositing its own metal", "200 to 375 °C": "the cycles deposit an excess of the co-reactant's metal, off the film's composition, with solid C favoured; a dose converts or removes nearly all of the main solid within reach, so the amounts may depend on that assumed depth; the co-reactant by itself, from the clean face, goes on depositing its own metal", "400 to 425 °C": "unlimited growth, off the film's composition, with solid C favoured; a dose converts or removes nearly all of the main solid within reach, so the amounts may depend on that assumed depth; the co-reactant by itself, from the clean face, goes on depositing its own metal", "450 to 650 °C": "unlimited growth, off the film's composition, with solid C favoured; the co-reactant by itself, from the clean face, goes on depositing its own metal"}, "°C": [100, 150, 200, 250, 300, 350, 400], "Ru in a cycle": [6.0, 10, 24, 23, 23, 26, 33], "Al in a cycle": [1.2, 25, 220, 1600, 9300, 39000, 130000], "Ru from the precursor alone": [0, 0, 0.011, 0.28, 1.5, 2.7, 12], "atoms from AlH(CH3)2 alone, in one dose after a long exposure of the clean face": [0.39, 11, 170, 1600, 9300, 39000, 130000], "still_changing_in_the_last_cycle": "75 °C", "at_50_°C_where_the_cycles_give_no_growth": {"left_on_each_nm2": {"H*": 7.9, "AlH2(CH3)*": 7.5, "RuCl4*": 4.0, "AlH(CH3)*": 0.62}}}, "r²SCAN+rVV10": {"outcomes": {"50 to 125 °C": "no growth of RuAl, with solid C favoured", "150 °C": "growth, with solid C favoured; the co-reactant by itself, from the clean face, goes on depositing its own metal", "175 °C": "growth, off the film's composition; a dose converts or removes nearly all of the main solid within reach, so the amounts may depend on that assumed depth; the co-reactant by itself, from the clean face, goes on depositing its own metal", "200 °C": "growth; a dose converts or removes nearly all of the main solid within reach, so the amounts may depend on that assumed depth; the co-reactant by itself, from the clean face, goes on depositing its own metal", "225 °C": "the cycles deposit an excess of the co-reactant's metal, off the film's composition; a dose converts or removes nearly all of the main solid within reach, so the amounts may depend on that assumed depth; the co-reactant by itself, from the clean face, goes on depositing its own metal", "250 to 650 °C": "the cycles deposit an excess of the co-reactant's metal, off the film's composition, with solid C favoured; a dose converts or removes nearly all of the main solid within reach, so the amounts may depend on that assumed depth; the co-reactant by itself, from the clean face, goes on depositing its own metal"}, "°C": [100, 150, 200, 250, 300, 350, 400], "Ru in a cycle": [0, 0.79, 13, 23, 3.1, 24, 25], "Al in a cycle": [0.0078, 0.8, 13, 200, 930, 9300, 39000], "Ru from the precursor alone": [0, 0, 0, 0.013, 0.14, 0.82, 1.1], "atoms from AlH(CH3)2 alone, in one dose after a long exposure of the clean face": [0, 0.48, 15, 190, 1600, 9200, 39000], "where_the_layer_swings_from_cycle_to_cycle_so_that_the_last_ones'_mean_is_given": "150 and 200 °C", "at_125_°C_where_the_cycles_give_no_growth": {"left_on_each_nm2": {"AlH2(CH3)*": 9.9, "H*": 7.9, "RuCl4*": 3.6, "AlH(CH3)*": 0.35}, "most_limiting_step": "Al(CH3)* → Al* + CH3*, in the dose and purge of AlH(CH3)2. Its barrier on the bare face is 0.97 eV. Made ten times faster both ways, it raises the growth a few cycles later from 2.5e-05 to 0.00027, the most of 28 tried that pile up no residue. Over the last 20 of 200 more cycles the mean growth is 0.16 with that haste, and 0.045 without."}}, "optB88-vdW": {"outcomes": {"50 °C": "no growth of RuAl, with solid C favoured", "75 °C": "self-limited growth, with solid C favoured", "100 °C": "self-limited growth, off the film's composition", "125 °C": "growth, off the film's composition; a dose converts or removes nearly all of the main solid within reach, so the amounts may depend on that assumed depth; the deposit rises steeply with a longer dose of AlH(CH3)2, to several layers", "150 °C": "growth, off the film's composition; a dose converts or removes nearly all of the main solid within reach, so the amounts may depend on that assumed depth; the co-reactant by itself, from the clean face, goes on depositing its own metal", "175 to 375 °C": "the cycles deposit an excess of the co-reactant's metal, off the film's composition, with solid C favoured; a dose converts or removes nearly all of the main solid within reach, so the amounts may depend on that assumed depth; the co-reactant by itself, from the clean face, goes on depositing its own metal", "400 to 425 °C": "unlimited growth, off the film's composition, with solid C favoured; a dose converts or removes nearly all of the main solid within reach, so the amounts may depend on that assumed depth; the co-reactant by itself, from the clean face, goes on depositing its own metal", "450 to 650 °C": "unlimited growth, off the film's composition, with solid C favoured; the co-reactant by itself, from the clean face, goes on depositing its own metal"}, "°C": [100, 150, 200, 250, 300, 350, 400], "Ru in a cycle": [5.1, 8.1, 7.2, 21, 22, 23, 28], "Al in a cycle": [0.59, 22, 99, 870, 4800, 19000, 59000], "Ru from the precursor alone": [0, 0, 0.008, 0.19, 1.3, 2.2, 8.2], "atoms from AlH(CH3)2 alone, in one dose after a long exposure of the clean face": [0.19, 5.8, 89, 820, 4800, 19000, 58000], "atoms a nm² in a cycle with longer doses of AlH(CH3)2": {"125 °C": {"times as long": [1, 10, 100], "Ru": [8.6, 9.0, 9.3], "Al": [4.2, 30, 120]}}, "still_changing_in_the_last_cycle": "50 °C", "where_the_layer_swings_from_cycle_to_cycle_so_that_the_last_ones'_mean_is_given": "75 °C", "at_50_°C_where_the_cycles_give_no_growth": {"left_on_each_nm2": {"AlH2(CH3)*": 4.3, "RuCl4*": 4.0, "AlH(CH3)*": 3.1, "H*": 2.2}, "most_limiting_step": "Al(CH3)* → Al* + CH3*, in the dose and purge of AlH(CH3)2. Its barrier on the bare face is 0.94 eV. Made ten times faster both ways, it raises the growth a few cycles later from 0.038 to 0.23, the most of 23 tried that pile up no residue. Over the last 20 of 200 more cycles the mean growth is 0.27 with that haste, and 0.073 without."}}, "RPBE": {"outcomes": {"50 to 150 °C": "self-limited growth, off the film's composition, with solid C favoured", "175 °C": "growth, off the film's composition, with solid C favoured; the co-reactant by itself, from the clean face, goes on depositing its own metal", "200 to 225 °C": "growth, off the film's composition, with solid C favoured; a dose converts or removes nearly all of the main solid within reach, so the amounts may depend on that assumed depth; the co-reactant by itself, from the clean face, goes on depositing its own metal", "250 to 475 °C": "the cycles deposit an excess of the co-reactant's metal, off the film's composition, with solid C favoured; a dose converts or removes nearly all of the main solid within reach, so the amounts may depend on that assumed depth; the co-reactant by itself, from the clean face, goes on depositing its own metal", "500 to 525 °C": "unlimited growth, off the film's composition, with solid C favoured; a dose converts or removes nearly all of the main solid within reach, so the amounts may depend on that assumed depth; the co-reactant by itself, from the clean face, goes on depositing its own metal", "550 to 650 °C": "unlimited growth, off the film's composition, with solid C favoured; the co-reactant by itself, from the clean face, goes on depositing its own metal"}, "°C": [100, 150, 200, 250, 300, 350, 400], "Ru in a cycle": [3.0, 3.8, 7.9, 18, 18, 18, 19], "Al in a cycle": [1.6, 0.17, 4.9, 120, 420, 890, 2100], "Ru from the precursor alone": [0, 0, 0, 0, 0, 0, 0.078], "atoms from AlH(CH3)2 alone, in one dose after a long exposure of the clean face": [0, 0.35, 10, 140, 390, 860, 2100], "where_the_layer_swings_from_cycle_to_cycle_so_that_the_last_ones'_mean_is_given": "75 °C"}, "rev-vdW-DF2, if every adsorbate crowds every other": {"50 °C": "no growth of RuAl", "75 to 275 °C": "no growth of RuAl, with solid C favoured", "300 °C": "unlimited growth, with solid C favoured; a dose converts or removes nearly all of the main solid within reach, so the amounts may depend on that assumed depth", "325 °C": "unlimited growth, off the film's composition, with solid C favoured; the co-reactant by itself, from the clean face, goes on depositing its own metal", "350 to 375 °C": "unlimited growth, with solid C favoured; a dose converts or removes nearly all of the main solid within reach, so the amounts may depend on that assumed depth; the co-reactant by itself, from the clean face, goes on depositing its own metal", "400 °C": "unlimited growth, off the film's composition, with solid C favoured; a dose converts or removes nearly all of the main solid within reach, so the amounts may depend on that assumed depth; the co-reactant by itself, from the clean face, goes on depositing its own metal", "425 to 475 °C": "unlimited growth, off the film's composition; a dose converts or removes nearly all of the main solid within reach, so the amounts may depend on that assumed depth; the co-reactant by itself, from the clean face, goes on depositing its own metal", "500 to 650 °C": "unlimited growth, off the film's composition; the co-reactant by itself, from the clean face, goes on depositing its own metal"}, "rev-vdW-DF2, if a metal atom can join or leave the film with one halogen, as at a kink": {"50 °C": "no growth of RuAl, with solid C favoured", "75 °C": "self-limited growth, off the film's composition, with solid C favoured", "100 °C": "self-limited growth, off the film's composition", "125 to 150 °C": "growth, off the film's composition; a dose converts or removes nearly all of the main solid within reach, so the amounts may depend on that assumed depth; the co-reactant by itself, from the clean face, goes on depositing its own metal", "175 °C": "the cycles deposit an excess of the co-reactant's metal, off the film's composition; a dose converts or removes nearly all of the main solid within reach, so the amounts may depend on that assumed depth; the co-reactant by itself, from the clean face, goes on depositing its own metal", "200 to 375 °C": "the cycles deposit an excess of the co-reactant's metal, off the film's composition, with solid C favoured; a dose converts or removes nearly all of the main solid within reach, so the amounts may depend on that assumed depth; the co-reactant by itself, from the clean face, goes on depositing its own metal", "400 to 425 °C": "unlimited growth, off the film's composition, with solid C favoured; a dose converts or removes nearly all of the main solid within reach, so the amounts may depend on that assumed depth; the co-reactant by itself, from the clean face, goes on depositing its own metal", "450 to 650 °C": "unlimited growth, off the film's composition, with solid C favoured; the co-reactant by itself, from the clean face, goes on depositing its own metal"}}, "one_simulated_cycle": {"about": "Cycle 14 of rev-vdW-DF2's simulation at 100 °C, on each nm². Only the largest amounts are given.", "doses": [{"dose": "RuCl4", "gases_given_off_less_taken_up": {"AlCl3(g)": 3.5, "[RuCl4]2(g)": -3.2, "C2H2(g)": 2.8, "H2(g)": 0.94, "RuCl4(g)": 0.23, "C2H4(g)": 0.042}, "left_after_its_purge": {"H*": 7.9, "AlH2Cl*": 4.6, "RuCl4*": 3.7, "AlHCl*": 1.5, "AlCl3*": 0.35, "AlHCl2*": 0.2}, "change_in_solids": {"Ru(s)": 5.1, "RuAl(s)": -2.6}}, {"dose": "AlH(CH3)2", "gases_given_off_less_taken_up": {"AlH(CH3)2(g)": -11, "CH4(g)": 9.9, "H2(g)": 7.8, "AlH(CH3)Cl(g)": 5.0, "C2H2(g)": 2.1, "Al(CH3)Cl2(g)": 1.5, "AlCl3(g)": 1.3}, "left_after_its_purge": {"H*": 7.9, "AlH2Cl*": 6.7, "C2H2*": 2.0, "C*": 1.7, "AlHCl*": 1.1, "Cl*": 0.57}, "change_in_solids": {"RuAl(s)": 3.8, "Ru(s)": -0.42}}]}, "simulated_window_up_to_400_°C": {"rev-vdW-DF2": "none", "r²SCAN+rVV10": "none", "optB88-vdW": "none", "RPBE": "none", "agreement": "No functional has one.", "rev-vdW-DF2, if every adsorbate crowds every other": "none", "rev-vdW-DF2, if a metal atom can join or leave the film with one halogen, as at a kink": "none", "self-limited growth, without the window's other conditions": {"rev-vdW-DF2": "75 to 100 °C", "r²SCAN+rVV10": "none", "optB88-vdW": "75 to 100 °C", "RPBE": "50 to 150 °C"}}}